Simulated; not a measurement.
{"formula": "PdPtBi4", "space_group": "P4/mmm", "property": "electric field gradients and quadrupole couplings", "method": {"name": "r²SCAN+rVV10", "program": "dft", "known_error": "These runs use's own PAW data, which differ from the ground state's."}, "notes": ["Spin–orbit coupling is left out, which can move the gradients at and beside Pt and Bi. In our tests it moved some heavy elements' by next to nothing, and Bi's in Bi₂Se₃ by over half.", "We haven't compared a gradient at Pt with measurement, so the known error doesn't cover it."], "caution": "Some of these results are doubtful; see the notes after them.", "structure": {"cell": {"a": 4.785, "c": 6.782}, "sites": [["Pd", "1a", 0, 0, 0], ["Pt", "1d", 0.5, 0.5, 0.5], ["Bi", "4i", 0, 0.5, 0.251]], "relaxed_in": "r²SCAN+rVV10", "starting_structure": "a calculated one from the Open Quantum Materials Database"}, "values": {"sites": {"Pd": {"Vzz_1e21_V_per_m2": null}, "Pt": {"Vzz_1e21_V_per_m2": 1.46, "asymmetry": 0.0}, "Bi": {"Vzz_1e21_V_per_m2": 5.06, "asymmetry": 0.85, "Vzz_axis": "at right angles to c", "isotope": "209Bi", "quadrupole_coupling_size_MHz": 51.6, "highest_NQR_line_MHz": 8.08}}}, "ground_state": {"method": "r²SCAN+rVV10", "program": "dft", "energy_above_hull_meV_per_atom": 36, "magnetic_order": "none"}, "notes_on_the_results": {"notes": ["The gradients are for atoms at rest. Vzz is the tensor's principal value of largest size. A coupling is the size of eQVzz/h, for the isotope's tabulated quadrupole moment Q (Stone, IAEA, INDC(NDS)-0833, 2021, and for Bi arXiv:2503.19488).", "In 10²¹ V/m², Vzz comes out as −0.77 (asymmetry 0.00) at Pd. That isn't given as a value, since it changes much with the k-points.", "At Bi, a coarser mesh of k-points changes the gradient by 14%.", "By Löwdin's projections in the DFT code, Bi's p orbital along the axis of Vzz holds 1.02 electrons, and the two across it 1.03 each on average. These counts move charge from anions to cations, so they compare only between sites with like neighbours, and to about 0.03 electron. In our tests an imbalance of under 0.2 electron followed the gradient poorly.", "The gradient at Pt is what is left of large parts that cancel.", "At Pt, a coarser mesh of k-points may change the gradient by up to a quarter, or by 0.04 × 10²¹ V/m² where it is small.", "Where the asymmetry is near 1, Vzz's sign and axis say little.", "The remaining notes are on the crystal's structure and ground state.", "Another structure of this formula, one from Alexandria in space group P2_1/c, lies 21 meV per atom below the crystal."]}, "run_times": {"this_property": ["r²SCAN+rVV10 single point with electric field gradients (6 atoms, 2,592 k-points): 43 s on 4 vCPUs (Intel Xeon).", "r²SCAN+rVV10 single point with electric field gradients on a coarser k-mesh as a check (6 atoms, 1,210 k-points): 37 s on 4 vCPUs (Intel Xeon).", "r²SCAN+rVV10 single point (6 atoms, 576 k-points): 22 s on 4 vCPUs (Intel Xeon).", "Together these used 6.8 vCPU-minutes."]}}